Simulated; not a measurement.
{"formula": "CaB3O3(OH)5·H2O", "space_group": "P-1", "property": "band gap under pressure", "method": {"name": "r²SCAN+rVV10, from cells of slightly less and more volume with the shape and atoms relaxed, at 0 K", "program": "dft", "known_error": "In our tests of r²SCAN on nine mostly stiff crystals without moments, the gap's dE/d ln V was on average 1.0 eV from the measured one and its dE/dP 7 meV per GPa, though a soft crystal's error per GPa can be many times that."}, "notes": ["Its molecules, chains or layers are only weakly bound to one another, so the modulus, and any slope per GPa, is rough.", "The remaining notes are on the crystal's structure and ground state.", "The gap in r²SCAN+rVV10 is typically 20 to 30% too narrow, by our tests."], "values": {"gap_slope_with_pressure_meV_per_GPa": 123, "gap_slope_with_log_volume_eV": -4.73, "least_direct_gap_slope_with_log_volume_eV": -4.84, "hydrostatic_bulk_modulus_GPa": 38.6}, "structure": {"cell": {"a": 6.416, "b": 6.546, "c": 8.17, "alpha": 86.74, "beta": 89.57, "gamma": 77.45}, "sites": [["Ca", "2i", 0.2446, 0.4907, 0.1237], ["H", "2i", 0.0538, 0.8734, 0.2854], ["H", "2i", 0.0603, 0.3345, 0.4013], ["H", "2i", 0.1516, 0.0404, 0.0849], ["H", "2i", 0.2242, 0.4552, 0.4748], ["H", "2i", 0.2699, 0.7593, 0.5604], ["H", "2i", 0.3344, 0.0795, 0.4001], ["H", "2i", 0.3574, 0.8214, 0.8442], ["B", "2i", 0.1684, 0.208, 0.8676], ["B", "2i", 0.3011, 0.5408, 0.7622], ["B", "2i", 0.4909, 0.1787, 0.6983], ["O", "2i", 0.0415, 0.8374, 0.1734], ["O", "2i", 0.1487, 0.437, 0.8453], ["O", "2i", 0.198, 0.6584, 0.6161], ["O", "2i", 0.2088, 0.1591, 0.0416], ["O", "2i", 0.2114, 0.3488, 0.3971], ["O", "2i", 0.3331, 0.0897, 0.7621], ["O", "2i", 0.3442, 0.929, 0.393], ["O", "2i", 0.3794, 0.6728, 0.8794], ["O", "2i", 0.4949, 0.3841, 0.7174]], "relaxed_in": "r²SCAN+rVV10", "starting_structure": "a measured one from the Crystallography Open Database"}, "ground_state": {"method": "r²SCAN+rVV10", "program": "dft", "energy_above_hull_meV_per_atom": 2, "band_gap_eV": 6.21, "magnetic_order": "none"}, "notes_on_the_results": {"notes": ["With 2% less and more volume (steps of 0.02 in ln V), and the shape and atoms relaxed, the pressure changes by +0.82 and −0.72 GPa, which is a bulk modulus of 38.6 GPa. Each 1% of volume changes a by 0.18%, b by 0.33% and c by 0.42%, and the angles too.", "The r²SCAN+rVV10 gap changes by +94 meV when squeezed and by −95 meV when stretched, so dE/d ln V is −4.73 eV and dE/dP is 122.7 meV per GPa.", "The least direct gap changes by +98 meV when squeezed and by −95 meV when stretched, so its dE/d ln V is −4.84 eV and its dE/dP is 125.6 meV per GPa."]}, "run_times": {"this_property": ["r²SCAN+rVV10 relaxation in a fixed cell, 9 runs (40 atoms, 140 k-points): from 21 s (1 step) to 62 s (6 steps) on 16 vCPUs (AMD EPYC), summing to 7.0 min.", "r²SCAN+rVV10 single point with band energies, 3 runs (40 atoms, 32 k-points): from 13 s (bands at 73 k-points) to 15 s (bands at 74 k-points) on 16 vCPUs (AMD EPYC), summing to 42 s.", "Together these used 2.0 vCPU-hours."]}}